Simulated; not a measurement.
{"series": "A lone C atom going under conductors' faces", "what_changes": "the face", "about": "These values are gathered from the members' own records, and the series may have further members that aren't given here. A pair of members is compared in the methods that have both. The methods disagree on it if two put it in opposite orders, each by more than any stated margin, and it's otherwise too close to tell if one is within that margin. Signs are counted likewise. A percentage is null where the mean size is within the margin. Agreement between methods doesn't show that they're right.", "quantities": [{"quantity": "the shallow state's energy over that on the face, in eV", "methods_and_checks": ["Plane-wave PAW DFT in VASP 6.6.1, with its usual datasets at 450 eV. rev-vdW-DF2 made the structures, from the proposals of the learned potential PET-MAD. RPBE, BEEF-vdW and r²SCAN+rVV10 are single points on those, with all lengths scaled to each one's own lattice. The face is an ideal one, in a small cell with no other defect, and energies are electronic unless they say otherwise. The shallow zone is the first 2 to 3 Å under the face, and the deep one the next as many. The values are for one atom going under, while any others stay on the face. Our check against measurements, mostly quoted ones, had only lone atoms in pure metals, with no halogen and only two on a lattice site. It added the interstitials' zero-point energies. For the deepest H's energy against the enthalpy of solution in the bulk, in 14 cases (H), rev-vdW-DF2 was off by a mean 0.11 eV (24% of their mean size), and by 21% in the changes between them, which met our mark. The first figure is 42% in RPBE, 52% in BEEF-vdW and 23% in r²SCAN+rVV10. For the face's state against the deepest, beside the enthalpy of segregation, in 15 cases (C, S, Si and H), rev-vdW-DF2 was off by a mean 0.29 eV (23% of their mean size), and by 56% in the changes between them, which missed our mark. The first figure is 25% in RPBE, 25% in BEEF-vdW and 30% in r²SCAN+rVV10. Those on a lattice site were off by 0.70 eV (50%) and 0.75 eV (79%), against measurements that we had marked beforehand as weak. For the barriers against measured ones, most of which are of diffusion in the bulk and were set beside the inner hop's, in 15 cases (C, H, N and O), rev-vdW-DF2 was off by a mean 0.24 eV (18% of their mean size), and by 34% in the changes between them, which missed our mark. The first figure is 17% in RPBE, 19% in BEEF-vdW and 19% in r²SCAN+rVV10."], "members": [{"member": "Al₃Sc(111)", "note": "The deep state may be a magnet, as its test with spin gave no usable energy.", "rev-vdW-DF2": -0.52, "RPBE": -0.4, "BEEF-vdW": -0.35, "r²SCAN+rVV10": -0.39}, {"member": "Al₃Ta(110)", "note": "The top before the deep state has a whole plane of the film shifted sideways by 0.3 Å, so its energy may depend on the slab's size. The top before the deep state may be too high, as another route couldn't be settled in DFT. Its proposed saddle didn't converge.", "rev-vdW-DF2": -0.74, "RPBE": -0.64, "BEEF-vdW": -0.6, "r²SCAN+rVV10": -0.71}, {"member": "Al₃Ti(110)", "note": "The top before the deep state has a whole plane of the film shifted sideways by 0.3 Å, so its energy may depend on the slab's size.", "rev-vdW-DF2": -1.1, "RPBE": -0.96, "BEEF-vdW": -0.95, "r²SCAN+rVV10": -1.09}, {"member": "C49-TiSi₂(021)", "note": "The top before the deep state may be too high, as another route couldn't be settled in DFT. Its proposed saddle didn't converge.", "rev-vdW-DF2": 0.87, "RPBE": 0.88, "BEEF-vdW": 0.96, "r²SCAN+rVV10": 1.05}, {"member": "C54-TiSi₂(111)", "note": "The state on the face has one of the film's atoms 1.2 Å off its site, so its energy includes that rearrangement. The shallow state has one of the film's atoms 1.3 Å off its site, so its energy includes that rearrangement. ", "rev-vdW-DF2": 0.83, "RPBE": 0.87, "BEEF-vdW": 0.86, "r²SCAN+rVV10": 0.9}, {"member": "C54-TiSi₂(131)", "note": "The shallow state has one of the film's atoms 1.4 Å off its site, so its energy includes that rearrangement. The top before the shallow state has a minimum on its inner side that lies 0.14 eV under that side's state, so the barrier from there is that much higher. The top before the shallow state is mainly a motion of other atoms than the one that goes in, so its prefactors are rough.", "rev-vdW-DF2": 0.18, "RPBE": 0.38, "BEEF-vdW": 0.34, "r²SCAN+rVV10": 0.34}, {"member": "Co(0001)", "note": "The top before the deep state isn't on PET-MAD's lowest route, which gave none in DFT, so it may be too high. The search hadn't ended after 32 DFT calculations.", "rev-vdW-DF2": 0.04, "RPBE": 0.1, "BEEF-vdW": 0.12, "r²SCAN+rVV10": 0.06}, {"member": "CoAl(110)", "note": "The deep state has a whole plane of the film shifted sideways by 0.3 Å, so its energy may depend on the slab's size.", "rev-vdW-DF2": 0.61, "RPBE": 0.79, "BEEF-vdW": 0.76, "r²SCAN+rVV10": 0.9}, {"member": "CoSi₂(110)", "note": "The deep state isn't the lowest that was found. A structure with one of the film's atoms moved by over 1.5 Å lies 0.05 eV lower, in rev-vdW-DF2 on the structures' mesh, and such structures weren't sought for themselves. The top before the shallow state may be too high, as another route couldn't be settled in DFT. Its proposed saddle didn't converge. The top before the deep state may be too high, as another route couldn't be settled in DFT. Its proposed saddle didn't converge. The top before the deep state has a minimum on its inner side that lies 0.18 eV under that side's state, so the barrier from there is that much higher.", "rev-vdW-DF2": 0.44, "RPBE": 0.54, "BEEF-vdW": 0.49, "r²SCAN+rVV10": 0.68}, {"member": "CoSi₂(111)", "note": "The deep state has a whole plane of the film shifted sideways by 0.3 Å, so its energy may depend on the slab's size. The deep state isn't the lowest that was found. A structure with one of the film's atoms moved by over 1.5 Å lies 0.09 eV lower, in rev-vdW-DF2 on the structures' mesh, and such structures weren't sought for themselves.", "rev-vdW-DF2": -0.31, "RPBE": -0.25, "BEEF-vdW": -0.24, "r²SCAN+rVV10": -0.27}, {"member": "CsCl-type RuSi(110)", "rev-vdW-DF2": 0.84, "RPBE": 0.93, "BEEF-vdW": 0.91, "r²SCAN+rVV10": 1.08}, {"member": "Ir(100)", "rev-vdW-DF2": 2.53, "RPBE": 2.47, "BEEF-vdW": 2.35, "r²SCAN+rVV10": 2.72}, {"member": "Ir(111)", "rev-vdW-DF2": 1.36, "RPBE": 1.41, "BEEF-vdW": 1.32, "r²SCAN+rVV10": 1.54}, {"member": "Ir(211)", "rev-vdW-DF2": 1.19, "RPBE": 1.14, "BEEF-vdW": 1.06, "r²SCAN+rVV10": 1.24}, {"member": "IrSi(011)", "note": "The shallow state has a whole plane of the film shifted sideways by 0.3 Å, so its energy may depend on the slab's size. The deep state has a whole plane of the film shifted sideways by 0.4 Å, so its energy may depend on the slab's size. The top before the deep state has a whole plane of the film shifted sideways by 0.4 Å, so its energy may depend on the slab's size.", "rev-vdW-DF2": 0.62, "RPBE": 0.71, "BEEF-vdW": 0.83, "r²SCAN+rVV10": 0.8}, {"member": "MnP-type RhSi(011)", "note": "The deep state has a whole plane of the film shifted sideways by 0.4 Å, so its energy may depend on the slab's size. The top before the shallow state isn't on PET-MAD's lowest route, which gave none in DFT, so it may be too high. The search hadn't ended after 124 DFT calculations.", "rev-vdW-DF2": 1.02, "RPBE": 1.08, "BEEF-vdW": 1.0, "r²SCAN+rVV10": 1.2}, {"member": "Mo(100)", "rev-vdW-DF2": 1.67, "RPBE": 1.75, "BEEF-vdW": 1.75, "r²SCAN+rVV10": 1.86}, {"member": "Mo(110)", "rev-vdW-DF2": 0.6, "RPBE": 0.69, "BEEF-vdW": 0.68, "r²SCAN+rVV10": 0.71}, {"member": "Mo(111)", "rev-vdW-DF2": 0.8, "RPBE": 0.88, "BEEF-vdW": 0.92, "r²SCAN+rVV10": 0.96}, {"member": "Mo(321)", "rev-vdW-DF2": 0.7, "RPBE": 0.78, "BEEF-vdW": 0.8, "r²SCAN+rVV10": 0.84}, {"member": "Mo₃Si(110)", "rev-vdW-DF2": 0.06, "RPBE": 0.15, "BEEF-vdW": 0.11, "r²SCAN+rVV10": 0.17}, {"member": "Nb(110)", "rev-vdW-DF2": -0.09, "RPBE": 0.01, "BEEF-vdW": -0.02, "r²SCAN+rVV10": -0.07}, {"member": "NbSi₂(10-12)", "note": "The shallow state has one of the film's atoms 1.2 Å off its site, so its energy includes that rearrangement.", "rev-vdW-DF2": 0.61, "RPBE": 0.59, "BEEF-vdW": 0.58, "r²SCAN+rVV10": 0.6}, {"member": "Ni(111)", "rev-vdW-DF2": -0.56, "RPBE": -0.47, "BEEF-vdW": -0.49, "r²SCAN+rVV10": -0.37}, {"member": "NiAl(100)", "note": "The clean slab may be a magnet, as its test with spin gave no usable energy. The shallow state has one of the film's atoms 1.4 Å off its site, so its energy includes that rearrangement. The shallow state isn't the lowest that was found. A structure with one of the film's atoms moved by over 1.5 Å lies 0.27 eV lower, in rev-vdW-DF2 on the structures' mesh, and such structures weren't sought for themselves. The top before the shallow state has a minimum on its inner side that lies 0.27 eV under that side's state, so the barrier from there is that much higher.", "rev-vdW-DF2": 2.04, "RPBE": 2.14, "BEEF-vdW": 2.18, "r²SCAN+rVV10": 2.49}, {"member": "NiAl(110)", "note": "The deep state has a whole plane of the film shifted sideways by 0.3 Å, so its energy may depend on the slab's size. The top before the deep state has a whole plane of the film shifted sideways by 0.3 Å, so its energy may depend on the slab's size.", "rev-vdW-DF2": 0.85, "RPBE": 0.94, "BEEF-vdW": 0.91, "r²SCAN+rVV10": 1.03}, {"member": "NiSi(010)", "note": "The shallow state has one of the film's atoms 1.5 Å off its site, so its energy includes that rearrangement. The deep state isn't the lowest that was found. A structure with one of the film's atoms moved by over 1.5 Å lies 0.03 eV lower, in rev-vdW-DF2 on the structures' mesh, and such structures weren't sought for themselves.", "rev-vdW-DF2": 0.67, "RPBE": 0.7, "BEEF-vdW": 0.69, "r²SCAN+rVV10": 0.71}, {"member": "NiSi(111)", "note": "The shallow state has one of the film's atoms 1.5 Å off its site, so its energy includes that rearrangement.", "rev-vdW-DF2": 0.91, "RPBE": 1.04, "BEEF-vdW": 1.06, "r²SCAN+rVV10": 0.99}, {"member": "NiSi₂(111)", "note": "The deep state has a whole plane of the film shifted sideways by 0.4 Å, so its energy may depend on the slab's size.", "rev-vdW-DF2": 0.42, "RPBE": 0.49, "BEEF-vdW": 0.52, "r²SCAN+rVV10": 0.61}, {"member": "Pd(100)", "rev-vdW-DF2": 0.57, "RPBE": 0.47, "BEEF-vdW": 0.34, "r²SCAN+rVV10": 0.58}, {"member": "Pd(111)", "rev-vdW-DF2": -0.67, "RPBE": -0.61, "BEEF-vdW": -0.66, "r²SCAN+rVV10": -0.68}, {"member": "PtSi(011)", "note": "The shallow state has one of the film's atoms 1.4 Å off its site, so its energy includes that rearrangement.", "rev-vdW-DF2": 0.69, "RPBE": 0.73, "BEEF-vdW": 0.74, "r²SCAN+rVV10": 0.87}, {"member": "Rh(100)", "rev-vdW-DF2": 1.38, "RPBE": 1.29, "BEEF-vdW": 1.17, "r²SCAN+rVV10": 1.5}, {"member": "Rh(110)", "rev-vdW-DF2": 0.6, "RPBE": 0.54, "BEEF-vdW": 0.5, "r²SCAN+rVV10": 0.67}, {"member": "Rh(111)", "rev-vdW-DF2": 0.25, "RPBE": 0.28, "BEEF-vdW": 0.22, "r²SCAN+rVV10": 0.34}, {"member": "Rh(211)", "rev-vdW-DF2": 0.69, "RPBE": 0.68, "BEEF-vdW": 0.62, "r²SCAN+rVV10": 0.76}, {"member": "RhAl(110)", "note": "The top before the shallow state may be too high, as another route couldn't be settled in DFT. Its proposed saddle didn't converge.", "rev-vdW-DF2": 0.74, "RPBE": 0.94, "BEEF-vdW": 0.84, "r²SCAN+rVV10": 1.0}, {"member": "Ru(0001)", "rev-vdW-DF2": 1.18, "RPBE": 1.21, "BEEF-vdW": 1.13, "r²SCAN+rVV10": 1.33}, {"member": "Ru(10-10)", "note": "The top before the shallow state may be too high, as another route couldn't be settled in DFT. Its proposed saddle didn't converge.", "rev-vdW-DF2": 0.74, "RPBE": 0.74, "BEEF-vdW": 0.66, "r²SCAN+rVV10": 0.8}, {"member": "Ru(10-11)", "rev-vdW-DF2": 1.65, "RPBE": 1.62, "BEEF-vdW": 1.54, "r²SCAN+rVV10": 1.76}, {"member": "Ru(10-15)", "note": "The top before the shallow state may be too high, as another route couldn't be settled in DFT. The search hadn't ended after 73 DFT calculations.", "rev-vdW-DF2": 0.84, "RPBE": 0.77, "BEEF-vdW": 0.72, "r²SCAN+rVV10": 0.88}, {"member": "RuAl(100)", "rev-vdW-DF2": 0.49, "RPBE": 0.61, "BEEF-vdW": 0.71, "r²SCAN+rVV10": 0.68}, {"member": "RuAl(110)", "rev-vdW-DF2": 0.59, "RPBE": 0.79, "BEEF-vdW": 0.76, "r²SCAN+rVV10": 0.79}, {"member": "ScSi(010)", "note": "The shallow state has one of the film's atoms 1.5 Å off its site, so its energy includes that rearrangement. The deep state may be a magnet, as its test with spin gave no usable energy. The top before the shallow state may be a magnet, as its test with spin gave no usable energy.", "rev-vdW-DF2": -0.59, "RPBE": -0.43, "BEEF-vdW": -0.55, "r²SCAN+rVV10": -0.55}, {"member": "Ta(110)", "rev-vdW-DF2": 0.04, "RPBE": 0.15, "BEEF-vdW": 0.12, "r²SCAN+rVV10": 0.08}, {"member": "TaSi₂(10-12)", "rev-vdW-DF2": 0.43, "RPBE": 0.48, "BEEF-vdW": 0.46, "r²SCAN+rVV10": 0.46}, {"member": "Ti(0001)", "note": "The clean slab is 0.02 eV lower with spin in rev-vdW-DF2, with a moment of 5.1 μB. Every method's energy includes that gain, and the structure wasn't relaxed with it. The top before the deep state has a whole plane of the film shifted sideways by 0.3 Å, so its energy may depend on the slab's size.", "rev-vdW-DF2": -0.73, "RPBE": -0.73, "BEEF-vdW": -0.69, "r²SCAN+rVV10": -0.74}, {"member": "TiN(100)", "note": "The state on the face may be a magnet, as its test with spin gave no usable energy. The shallow state has one of the film's atoms 1.5 Å off its site, so its energy includes that rearrangement. The deep state has one of the film's atoms 1.4 Å off its site, so its energy includes that rearrangement.", "rev-vdW-DF2": -0.64, "RPBE": -0.88, "BEEF-vdW": -0.77, "r²SCAN+rVV10": -0.69}, {"member": "TiSi(210)", "note": "The shallow state has one of the film's atoms 1.2 Å off its site, so its energy includes that rearrangement.", "rev-vdW-DF2": -0.36, "RPBE": -0.17, "BEEF-vdW": -0.28, "r²SCAN+rVV10": -0.32}, {"member": "Ti₅Si₃(0001)", "rev-vdW-DF2": -2.29, "RPBE": -2.05, "BEEF-vdW": -2.18, "r²SCAN+rVV10": -2.36}, {"member": "W(100)", "rev-vdW-DF2": 2.03, "RPBE": 2.07, "BEEF-vdW": 2.04, "r²SCAN+rVV10": 2.05}, {"member": "W(110)", "rev-vdW-DF2": 1.2, "RPBE": 1.32, "BEEF-vdW": 1.33, "r²SCAN+rVV10": 1.4}, {"member": "ZrSi₂(021)", "note": "The shallow state has one of the film's atoms 1.5 Å off its site, so its energy includes that rearrangement.", "rev-vdW-DF2": 0.66, "RPBE": 0.69, "BEEF-vdW": 0.66, "r²SCAN+rVV10": 0.78}, {"member": "tetragonal WSi₂(112)", "note": "The deep state has one of the film's atoms 1.3 Å off its site, so its energy includes that rearrangement. The top before the shallow state may be too high, as another route couldn't be settled in DFT. Its proposed saddle didn't converge.", "rev-vdW-DF2": 0.71, "RPBE": 0.88, "BEEF-vdW": 0.85, "r²SCAN+rVV10": 0.92}, {"member": "γ-TiAl(110)", "note": "The top before the deep state has a whole plane of the film shifted sideways by 0.4 Å, so its energy may depend on the slab's size.", "rev-vdW-DF2": -0.96, "RPBE": -0.82, "BEEF-vdW": -0.8, "r²SCAN+rVV10": -0.93}, {"member": "δ-Ni₂Si(100)", "note": "The clean slab may be a magnet, as its test with spin gave no usable energy. The top before the shallow state has a minimum on its inner side that lies 0.14 eV under that side's state, so the barrier from there is that much higher. ", "rev-vdW-DF2": 0.35, "RPBE": 0.54, "BEEF-vdW": 0.48, "r²SCAN+rVV10": 0.45}, {"member": "ε-TaN(10-11)", "note": "The shallow state has one of the film's atoms 1.5 Å off its site, so its energy includes that rearrangement. The shallow state isn't the lowest that was found. A structure with one of the film's atoms moved by over 1.5 Å lies 0.90 eV lower, in rev-vdW-DF2 on the structures' mesh, and such structures weren't sought for themselves. The deep state isn't the lowest that was found. A structure with one of the film's atoms moved by over 1.5 Å lies 0.29 eV lower, in rev-vdW-DF2 on the structures' mesh, and such structures weren't sought for themselves. The top before the shallow state is mainly a motion of other atoms than the one that goes in, so its prefactors are rough. The top before the deep state is mainly a motion of other atoms than the one that goes in, so its prefactors are rough.", "rev-vdW-DF2": 0.66, "RPBE": 0.48, "BEEF-vdW": 0.59, "r²SCAN+rVV10": 0.72}, {"member": "θ-CuAl₂(001)", "note": "The top before the shallow state has a minimum on its inner side that lies 0.15 eV under that side's state, so the barrier from there is that much higher. ", "rev-vdW-DF2": 0.46, "RPBE": 0.61, "BEEF-vdW": 0.59, "r²SCAN+rVV10": 0.62}], "agreement": {"margin": 0.05, "all methods": {"on_each_member's_sign": {"agree": 55, "disagree": 0, "too_close_to_tell": 3}, "on_each_pair's_order": {"agree": 1444, "disagree": 54, "too_close_to_tell": 155}}, "RPBE against rev-vdW-DF2": {"on_each_member's_sign": {"agree": 55, "disagree": 0, "too_close_to_tell": 3}, "on_each_pair's_order": {"agree": 1483, "disagree": 30, "too_close_to_tell": 140}, "mean_difference": 0.0636, "mean_absolute_difference_as_percent_of_the_mean_size": 11.9, "mean_absolute_difference_in_changes_between_members_as_percent_of_their_mean_size": 11.4}, "BEEF-vdW against rev-vdW-DF2": {"on_each_member's_sign": {"agree": 55, "disagree": 0, "too_close_to_tell": 3}, "on_each_pair's_order": {"agree": 1475, "disagree": 34, "too_close_to_tell": 144}, "mean_difference": 0.0421, "mean_absolute_difference_as_percent_of_the_mean_size": 12.2, "mean_absolute_difference_in_changes_between_members_as_percent_of_their_mean_size": 13.0}, "r²SCAN+rVV10 against rev-vdW-DF2": {"on_each_member's_sign": {"agree": 56, "disagree": 0, "too_close_to_tell": 2}, "on_each_pair's_order": {"agree": 1495, "disagree": 13, "too_close_to_tell": 145}, "mean_difference": 0.112, "mean_absolute_difference_as_percent_of_the_mean_size": 14.7, "mean_absolute_difference_in_changes_between_members_as_percent_of_their_mean_size": 11.6}}}, {"quantity": "the deep state's energy over that on the face, in eV", "methods_and_checks": ["Plane-wave PAW DFT in VASP 6.6.1, with its usual datasets at 450 eV. rev-vdW-DF2 made the structures, from the proposals of the learned potential PET-MAD. RPBE, BEEF-vdW and r²SCAN+rVV10 are single points on those, with all lengths scaled to each one's own lattice. The face is an ideal one, in a small cell with no other defect, and energies are electronic unless they say otherwise. The shallow zone is the first 2 to 3 Å under the face, and the deep one the next as many. The values are for one atom going under, while any others stay on the face. Our check against measurements, mostly quoted ones, had only lone atoms in pure metals, with no halogen and only two on a lattice site. It added the interstitials' zero-point energies. For the deepest H's energy against the enthalpy of solution in the bulk, in 14 cases (H), rev-vdW-DF2 was off by a mean 0.11 eV (24% of their mean size), and by 21% in the changes between them, which met our mark. The first figure is 42% in RPBE, 52% in BEEF-vdW and 23% in r²SCAN+rVV10. For the face's state against the deepest, beside the enthalpy of segregation, in 15 cases (C, S, Si and H), rev-vdW-DF2 was off by a mean 0.29 eV (23% of their mean size), and by 56% in the changes between them, which missed our mark. The first figure is 25% in RPBE, 25% in BEEF-vdW and 30% in r²SCAN+rVV10. Those on a lattice site were off by 0.70 eV (50%) and 0.75 eV (79%), against measurements that we had marked beforehand as weak. For the barriers against measured ones, most of which are of diffusion in the bulk and were set beside the inner hop's, in 15 cases (C, H, N and O), rev-vdW-DF2 was off by a mean 0.24 eV (18% of their mean size), and by 34% in the changes between them, which missed our mark. The first figure is 17% in RPBE, 19% in BEEF-vdW and 19% in r²SCAN+rVV10."], "members": [{"member": "Al₃Sc(111)", "note": "The deep state may be a magnet, as its test with spin gave no usable energy.", "rev-vdW-DF2": -0.23, "RPBE": -0.13, "BEEF-vdW": -0.07, "r²SCAN+rVV10": -0.09}, {"member": "Al₃Ta(110)", "note": "The top before the deep state has a whole plane of the film shifted sideways by 0.3 Å, so its energy may depend on the slab's size. The top before the deep state may be too high, as another route couldn't be settled in DFT. Its proposed saddle didn't converge.", "rev-vdW-DF2": -0.41, "RPBE": -0.32, "BEEF-vdW": -0.27, "r²SCAN+rVV10": -0.35}, {"member": "Al₃Ti(110)", "note": "The top before the deep state has a whole plane of the film shifted sideways by 0.3 Å, so its energy may depend on the slab's size.", "rev-vdW-DF2": -0.8, "RPBE": -0.68, "BEEF-vdW": -0.65, "r²SCAN+rVV10": -0.8}, {"member": "C49-TiSi₂(021)", "note": "The top before the deep state may be too high, as another route couldn't be settled in DFT. Its proposed saddle didn't converge.", "rev-vdW-DF2": 1.72, "RPBE": 1.76, "BEEF-vdW": 1.87, "r²SCAN+rVV10": 1.92}, {"member": "C54-TiSi₂(111)", "note": "The state on the face has one of the film's atoms 1.2 Å off its site, so its energy includes that rearrangement. The shallow state has one of the film's atoms 1.3 Å off its site, so its energy includes that rearrangement. ", "rev-vdW-DF2": 1.4, "RPBE": 1.47, "BEEF-vdW": 1.43, "r²SCAN+rVV10": 1.38}, {"member": "C54-TiSi₂(131)", "note": "The shallow state has one of the film's atoms 1.4 Å off its site, so its energy includes that rearrangement. The top before the shallow state has a minimum on its inner side that lies 0.14 eV under that side's state, so the barrier from there is that much higher. The top before the shallow state is mainly a motion of other atoms than the one that goes in, so its prefactors are rough.", "rev-vdW-DF2": 1.04, "RPBE": 1.18, "BEEF-vdW": 1.16, "r²SCAN+rVV10": 1.17}, {"member": "Co(0001)", "note": "The top before the deep state isn't on PET-MAD's lowest route, which gave none in DFT, so it may be too high. The search hadn't ended after 32 DFT calculations.", "rev-vdW-DF2": 0.02, "RPBE": 0.05, "BEEF-vdW": 0.08, "r²SCAN+rVV10": -0.08}, {"member": "CoAl(110)", "note": "The deep state has a whole plane of the film shifted sideways by 0.3 Å, so its energy may depend on the slab's size.", "rev-vdW-DF2": 2.21, "RPBE": 2.24, "BEEF-vdW": 2.27, "r²SCAN+rVV10": 2.77}, {"member": "CoSi(100)", "note": "The clean slab may be a magnet, as its test with spin gave no usable energy.", "rev-vdW-DF2": 2.1, "RPBE": 2.05, "BEEF-vdW": 2.09, "r²SCAN+rVV10": 2.33}, {"member": "CoSi₂(110)", "note": "The deep state isn't the lowest that was found. A structure with one of the film's atoms moved by over 1.5 Å lies 0.05 eV lower, in rev-vdW-DF2 on the structures' mesh, and such structures weren't sought for themselves. The top before the shallow state may be too high, as another route couldn't be settled in DFT. Its proposed saddle didn't converge. The top before the deep state may be too high, as another route couldn't be settled in DFT. Its proposed saddle didn't converge. The top before the deep state has a minimum on its inner side that lies 0.18 eV under that side's state, so the barrier from there is that much higher.", "rev-vdW-DF2": 1.35, "RPBE": 1.44, "BEEF-vdW": 1.44, "r²SCAN+rVV10": 1.71}, {"member": "CoSi₂(111)", "note": "The deep state has a whole plane of the film shifted sideways by 0.3 Å, so its energy may depend on the slab's size. The deep state isn't the lowest that was found. A structure with one of the film's atoms moved by over 1.5 Å lies 0.09 eV lower, in rev-vdW-DF2 on the structures' mesh, and such structures weren't sought for themselves.", "rev-vdW-DF2": 0.5, "RPBE": 0.59, "BEEF-vdW": 0.64, "r²SCAN+rVV10": 0.67}, {"member": "CsCl-type RuSi(110)", "rev-vdW-DF2": 0.99, "RPBE": 1.05, "BEEF-vdW": 1.05, "r²SCAN+rVV10": 1.24}, {"member": "Ir(100)", "rev-vdW-DF2": 2.47, "RPBE": 2.43, "BEEF-vdW": 2.33, "r²SCAN+rVV10": 2.75}, {"member": "Ir(111)", "rev-vdW-DF2": 2.01, "RPBE": 2.04, "BEEF-vdW": 1.93, "r²SCAN+rVV10": 2.25}, {"member": "Ir(211)", "rev-vdW-DF2": 2.26, "RPBE": 2.27, "BEEF-vdW": 2.16, "r²SCAN+rVV10": 2.5}, {"member": "IrSi(011)", "note": "The shallow state has a whole plane of the film shifted sideways by 0.3 Å, so its energy may depend on the slab's size. The deep state has a whole plane of the film shifted sideways by 0.4 Å, so its energy may depend on the slab's size. The top before the deep state has a whole plane of the film shifted sideways by 0.4 Å, so its energy may depend on the slab's size.", "rev-vdW-DF2": 0.56, "RPBE": 0.65, "BEEF-vdW": 0.8, "r²SCAN+rVV10": 0.74}, {"member": "MnP-type RhSi(011)", "note": "The deep state has a whole plane of the film shifted sideways by 0.4 Å, so its energy may depend on the slab's size. The top before the shallow state isn't on PET-MAD's lowest route, which gave none in DFT, so it may be too high. The search hadn't ended after 124 DFT calculations.", "rev-vdW-DF2": 1.06, "RPBE": 1.16, "BEEF-vdW": 1.32, "r²SCAN+rVV10": 1.28}, {"member": "Mo(100)", "rev-vdW-DF2": 2.32, "RPBE": 2.3, "BEEF-vdW": 2.31, "r²SCAN+rVV10": 2.4}, {"member": "Mo(110)", "rev-vdW-DF2": 1.18, "RPBE": 1.25, "BEEF-vdW": 1.24, "r²SCAN+rVV10": 1.39}, {"member": "Mo(111)", "rev-vdW-DF2": 0.91, "RPBE": 0.94, "BEEF-vdW": 0.95, "r²SCAN+rVV10": 1.0}, {"member": "Mo(321)", "rev-vdW-DF2": 1.23, "RPBE": 1.24, "BEEF-vdW": 1.27, "r²SCAN+rVV10": 1.38}, {"member": "Mo₃Si(110)", "rev-vdW-DF2": 1.39, "RPBE": 1.48, "BEEF-vdW": 1.45, "r²SCAN+rVV10": 1.56}, {"member": "Nb(110)", "rev-vdW-DF2": -0.13, "RPBE": -0.03, "BEEF-vdW": -0.06, "r²SCAN+rVV10": -0.11}, {"member": "NbSi₂(10-12)", "note": "The shallow state has one of the film's atoms 1.2 Å off its site, so its energy includes that rearrangement.", "rev-vdW-DF2": 1.65, "RPBE": 1.66, "BEEF-vdW": 1.69, "r²SCAN+rVV10": 1.66}, {"member": "Ni(111)", "rev-vdW-DF2": -0.24, "RPBE": -0.19, "BEEF-vdW": -0.21, "r²SCAN+rVV10": -0.12}, {"member": "NiAl(100)", "note": "The clean slab may be a magnet, as its test with spin gave no usable energy. The shallow state has one of the film's atoms 1.4 Å off its site, so its energy includes that rearrangement. The shallow state isn't the lowest that was found. A structure with one of the film's atoms moved by over 1.5 Å lies 0.27 eV lower, in rev-vdW-DF2 on the structures' mesh, and such structures weren't sought for themselves. The top before the shallow state has a minimum on its inner side that lies 0.27 eV under that side's state, so the barrier from there is that much higher.", "rev-vdW-DF2": 2.69, "RPBE": 2.73, "BEEF-vdW": 2.86, "r²SCAN+rVV10": 3.16}, {"member": "NiAl(110)", "note": "The deep state has a whole plane of the film shifted sideways by 0.3 Å, so its energy may depend on the slab's size. The top before the deep state has a whole plane of the film shifted sideways by 0.3 Å, so its energy may depend on the slab's size.", "rev-vdW-DF2": 1.67, "RPBE": 1.7, "BEEF-vdW": 1.69, "r²SCAN+rVV10": 1.98}, {"member": "NiSi(010)", "note": "The shallow state has one of the film's atoms 1.5 Å off its site, so its energy includes that rearrangement. The deep state isn't the lowest that was found. A structure with one of the film's atoms moved by over 1.5 Å lies 0.03 eV lower, in rev-vdW-DF2 on the structures' mesh, and such structures weren't sought for themselves.", "rev-vdW-DF2": 1.88, "RPBE": 1.96, "BEEF-vdW": 1.97, "r²SCAN+rVV10": 2.1}, {"member": "NiSi(111)", "note": "The shallow state has one of the film's atoms 1.5 Å off its site, so its energy includes that rearrangement.", "rev-vdW-DF2": 1.29, "RPBE": 1.45, "BEEF-vdW": 1.51, "r²SCAN+rVV10": 1.48}, {"member": "NiSi₂(111)", "note": "The deep state has a whole plane of the film shifted sideways by 0.4 Å, so its energy may depend on the slab's size.", "rev-vdW-DF2": 0.9, "RPBE": 0.96, "BEEF-vdW": 0.98, "r²SCAN+rVV10": 1.28}, {"member": "Pd(100)", "rev-vdW-DF2": 0.72, "RPBE": 0.61, "BEEF-vdW": 0.49, "r²SCAN+rVV10": 0.76}, {"member": "Pd(111)", "rev-vdW-DF2": -0.37, "RPBE": -0.36, "BEEF-vdW": -0.44, "r²SCAN+rVV10": -0.36}, {"member": "PtSi(011)", "note": "The shallow state has one of the film's atoms 1.4 Å off its site, so its energy includes that rearrangement.", "rev-vdW-DF2": 0.88, "RPBE": 0.99, "BEEF-vdW": 0.87, "r²SCAN+rVV10": 1.11}, {"member": "Rh(100)", "rev-vdW-DF2": 1.38, "RPBE": 1.3, "BEEF-vdW": 1.24, "r²SCAN+rVV10": 1.53}, {"member": "Rh(110)", "rev-vdW-DF2": 1.0, "RPBE": 0.9, "BEEF-vdW": 0.87, "r²SCAN+rVV10": 1.1}, {"member": "Rh(111)", "rev-vdW-DF2": 0.68, "RPBE": 0.67, "BEEF-vdW": 0.61, "r²SCAN+rVV10": 0.81}, {"member": "Rh(211)", "rev-vdW-DF2": 1.13, "RPBE": 1.07, "BEEF-vdW": 1.01, "r²SCAN+rVV10": 1.23}, {"member": "RhAl(110)", "note": "The top before the shallow state may be too high, as another route couldn't be settled in DFT. Its proposed saddle didn't converge.", "rev-vdW-DF2": 1.72, "RPBE": 1.81, "BEEF-vdW": 1.7, "r²SCAN+rVV10": 2.06}, {"member": "Ru(0001)", "rev-vdW-DF2": 1.7, "RPBE": 1.71, "BEEF-vdW": 1.63, "r²SCAN+rVV10": 1.9}, {"member": "Ru(10-10)", "note": "The top before the shallow state may be too high, as another route couldn't be settled in DFT. Its proposed saddle didn't converge.", "rev-vdW-DF2": 1.27, "RPBE": 1.23, "BEEF-vdW": 1.19, "r²SCAN+rVV10": 1.39}, {"member": "Ru(10-11)", "rev-vdW-DF2": 2.05, "RPBE": 1.99, "BEEF-vdW": 1.92, "r²SCAN+rVV10": 2.22}, {"member": "Ru(10-15)", "note": "The top before the shallow state may be too high, as another route couldn't be settled in DFT. The search hadn't ended after 73 DFT calculations.", "rev-vdW-DF2": 1.6, "RPBE": 1.54, "BEEF-vdW": 1.49, "r²SCAN+rVV10": 1.75}, {"member": "RuAl(100)", "rev-vdW-DF2": -0.14, "RPBE": -0.11, "BEEF-vdW": 0.02, "r²SCAN+rVV10": -0.18}, {"member": "RuAl(110)", "rev-vdW-DF2": 0.93, "RPBE": 1.03, "BEEF-vdW": 1.0, "r²SCAN+rVV10": 1.03}, {"member": "ScSi(010)", "note": "The shallow state has one of the film's atoms 1.5 Å off its site, so its energy includes that rearrangement. The deep state may be a magnet, as its test with spin gave no usable energy. The top before the shallow state may be a magnet, as its test with spin gave no usable energy.", "rev-vdW-DF2": -0.53, "RPBE": -0.41, "BEEF-vdW": -0.48, "r²SCAN+rVV10": -0.53}, {"member": "Ta(110)", "rev-vdW-DF2": -0.03, "RPBE": 0.1, "BEEF-vdW": 0.06, "r²SCAN+rVV10": 0.05}, {"member": "TaSi₂(10-12)", "rev-vdW-DF2": 2.18, "RPBE": 2.27, "BEEF-vdW": 2.34, "r²SCAN+rVV10": 2.39}, {"member": "Ti(0001)", "note": "The clean slab is 0.02 eV lower with spin in rev-vdW-DF2, with a moment of 5.1 μB. Every method's energy includes that gain, and the structure wasn't relaxed with it. The top before the deep state has a whole plane of the film shifted sideways by 0.3 Å, so its energy may depend on the slab's size.", "rev-vdW-DF2": -1.14, "RPBE": -1.13, "BEEF-vdW": -1.07, "r²SCAN+rVV10": -1.16}, {"member": "TiN(100)", "note": "The state on the face may be a magnet, as its test with spin gave no usable energy. The shallow state has one of the film's atoms 1.5 Å off its site, so its energy includes that rearrangement. The deep state has one of the film's atoms 1.4 Å off its site, so its energy includes that rearrangement.", "rev-vdW-DF2": 2.59, "RPBE": 2.39, "BEEF-vdW": 2.48, "r²SCAN+rVV10": 2.69}, {"member": "TiSi(210)", "note": "The shallow state has one of the film's atoms 1.2 Å off its site, so its energy includes that rearrangement.", "rev-vdW-DF2": 0.09, "RPBE": 0.15, "BEEF-vdW": 0.13, "r²SCAN+rVV10": 0.06}, {"member": "Ti₅Si₃(0001)", "rev-vdW-DF2": -2.07, "RPBE": -1.82, "BEEF-vdW": -1.97, "r²SCAN+rVV10": -2.12}, {"member": "W(100)", "rev-vdW-DF2": 2.93, "RPBE": 2.94, "BEEF-vdW": 2.98, "r²SCAN+rVV10": 3.06}, {"member": "W(110)", "rev-vdW-DF2": 1.98, "RPBE": 2.07, "BEEF-vdW": 2.1, "r²SCAN+rVV10": 2.28}, {"member": "ZrSi₂(021)", "note": "The shallow state has one of the film's atoms 1.5 Å off its site, so its energy includes that rearrangement.", "rev-vdW-DF2": 2.05, "RPBE": 2.06, "BEEF-vdW": 2.14, "r²SCAN+rVV10": 2.21}, {"member": "tetragonal WSi₂(112)", "note": "The deep state has one of the film's atoms 1.3 Å off its site, so its energy includes that rearrangement. The top before the shallow state may be too high, as another route couldn't be settled in DFT. Its proposed saddle didn't converge.", "rev-vdW-DF2": 1.96, "RPBE": 2.12, "BEEF-vdW": 2.16, "r²SCAN+rVV10": 2.26}, {"member": "γ-TiAl(110)", "note": "The top before the deep state has a whole plane of the film shifted sideways by 0.4 Å, so its energy may depend on the slab's size.", "rev-vdW-DF2": -0.77, "RPBE": -0.63, "BEEF-vdW": -0.61, "r²SCAN+rVV10": -0.73}, {"member": "δ-Ni₂Si(100)", "note": "The clean slab may be a magnet, as its test with spin gave no usable energy. The top before the shallow state has a minimum on its inner side that lies 0.14 eV under that side's state, so the barrier from there is that much higher. ", "rev-vdW-DF2": 1.19, "RPBE": 1.27, "BEEF-vdW": 1.22, "r²SCAN+rVV10": 1.45}, {"member": "ε-TaN(10-11)", "note": "The shallow state has one of the film's atoms 1.5 Å off its site, so its energy includes that rearrangement. The shallow state isn't the lowest that was found. A structure with one of the film's atoms moved by over 1.5 Å lies 0.90 eV lower, in rev-vdW-DF2 on the structures' mesh, and such structures weren't sought for themselves. The deep state isn't the lowest that was found. A structure with one of the film's atoms moved by over 1.5 Å lies 0.29 eV lower, in rev-vdW-DF2 on the structures' mesh, and such structures weren't sought for themselves. The top before the shallow state is mainly a motion of other atoms than the one that goes in, so its prefactors are rough. The top before the deep state is mainly a motion of other atoms than the one that goes in, so its prefactors are rough.", "rev-vdW-DF2": 3.45, "RPBE": 3.44, "BEEF-vdW": 3.45, "r²SCAN+rVV10": 3.71}, {"member": "θ-CuAl₂(001)", "note": "The top before the shallow state has a minimum on its inner side that lies 0.15 eV under that side's state, so the barrier from there is that much higher. ", "rev-vdW-DF2": 0.38, "RPBE": 0.53, "BEEF-vdW": 0.52, "r²SCAN+rVV10": 0.5}], "agreement": {"margin": 0.05, "all methods": {"on_each_member's_sign": {"agree": 55, "disagree": 1, "too_close_to_tell": 3}, "on_each_pair's_order": {"agree": 1585, "disagree": 44, "too_close_to_tell": 82}}, "RPBE against rev-vdW-DF2": {"on_each_member's_sign": {"agree": 56, "disagree": 0, "too_close_to_tell": 3}, "on_each_pair's_order": {"agree": 1628, "disagree": 10, "too_close_to_tell": 73}, "mean_difference": 0.0446, "mean_absolute_difference_as_percent_of_the_mean_size": 5.6, "mean_absolute_difference_in_changes_between_members_as_percent_of_their_mean_size": 7.0}, "BEEF-vdW against rev-vdW-DF2": {"on_each_member's_sign": {"agree": 56, "disagree": 0, "too_close_to_tell": 3}, "on_each_pair's_order": {"agree": 1609, "disagree": 20, "too_close_to_tell": 82}, "mean_difference": 0.042, "mean_absolute_difference_as_percent_of_the_mean_size": 7.4, "mean_absolute_difference_in_changes_between_members_as_percent_of_their_mean_size": 9.9}, "r²SCAN+rVV10 against rev-vdW-DF2": {"on_each_member's_sign": {"agree": 57, "disagree": 0, "too_close_to_tell": 2}, "on_each_pair's_order": {"agree": 1622, "disagree": 14, "too_close_to_tell": 75}, "mean_difference": 0.156, "mean_absolute_difference_as_percent_of_the_mean_size": 12.6, "mean_absolute_difference_in_changes_between_members_as_percent_of_their_mean_size": 11.7}}}, {"quantity": "the barrier from the face to the shallow state, in eV", "methods_and_checks": ["Plane-wave PAW DFT in VASP 6.6.1, with its usual datasets at 450 eV. rev-vdW-DF2 made the structures, from the proposals of the learned potential PET-MAD. RPBE, BEEF-vdW and r²SCAN+rVV10 are single points on those, with all lengths scaled to each one's own lattice. The face is an ideal one, in a small cell with no other defect, and energies are electronic unless they say otherwise. The shallow zone is the first 2 to 3 Å under the face, and the deep one the next as many. The values are for one atom going under, while any others stay on the face. Our check against measurements, mostly quoted ones, had only lone atoms in pure metals, with no halogen and only two on a lattice site. It added the interstitials' zero-point energies. For the deepest H's energy against the enthalpy of solution in the bulk, in 14 cases (H), rev-vdW-DF2 was off by a mean 0.11 eV (24% of their mean size), and by 21% in the changes between them, which met our mark. The first figure is 42% in RPBE, 52% in BEEF-vdW and 23% in r²SCAN+rVV10. For the face's state against the deepest, beside the enthalpy of segregation, in 15 cases (C, S, Si and H), rev-vdW-DF2 was off by a mean 0.29 eV (23% of their mean size), and by 56% in the changes between them, which missed our mark. The first figure is 25% in RPBE, 25% in BEEF-vdW and 30% in r²SCAN+rVV10. Those on a lattice site were off by 0.70 eV (50%) and 0.75 eV (79%), against measurements that we had marked beforehand as weak. For the barriers against measured ones, most of which are of diffusion in the bulk and were set beside the inner hop's, in 15 cases (C, H, N and O), rev-vdW-DF2 was off by a mean 0.24 eV (18% of their mean size), and by 34% in the changes between them, which missed our mark. The first figure is 17% in RPBE, 19% in BEEF-vdW and 19% in r²SCAN+rVV10."], "members": [{"member": "Al₃Sc(111)", "note": "The deep state may be a magnet, as its test with spin gave no usable energy.", "rev-vdW-DF2": 0.68, "RPBE": 0.74, "BEEF-vdW": 0.8, "r²SCAN+rVV10": 0.9}, {"member": "Al₃Ta(110)", "note": "The top before the deep state has a whole plane of the film shifted sideways by 0.3 Å, so its energy may depend on the slab's size. The top before the deep state may be too high, as another route couldn't be settled in DFT. Its proposed saddle didn't converge.", "rev-vdW-DF2": 1.04, "RPBE": 1.19, "BEEF-vdW": 1.17, "r²SCAN+rVV10": 1.17}, {"member": "Al₃Ti(110)", "note": "The top before the deep state has a whole plane of the film shifted sideways by 0.3 Å, so its energy may depend on the slab's size.", "rev-vdW-DF2": 0.45, "RPBE": 0.53, "BEEF-vdW": 0.54, "r²SCAN+rVV10": 0.57}, {"member": "C49-TiSi₂(021)", "note": "The top before the deep state may be too high, as another route couldn't be settled in DFT. Its proposed saddle didn't converge.", "rev-vdW-DF2": 1.55, "RPBE": 1.56, "BEEF-vdW": 1.6, "r²SCAN+rVV10": 1.79}, {"member": "C54-TiSi₂(111)", "note": "The state on the face has one of the film's atoms 1.2 Å off its site, so its energy includes that rearrangement. The shallow state has one of the film's atoms 1.3 Å off its site, so its energy includes that rearrangement. ", "rev-vdW-DF2": 1.39, "RPBE": 1.47, "BEEF-vdW": 1.47, "r²SCAN+rVV10": 1.56}, {"member": "C54-TiSi₂(131)", "note": "The shallow state has one of the film's atoms 1.4 Å off its site, so its energy includes that rearrangement. The top before the shallow state has a minimum on its inner side that lies 0.14 eV under that side's state, so the barrier from there is that much higher. The top before the shallow state is mainly a motion of other atoms than the one that goes in, so its prefactors are rough.", "rev-vdW-DF2": 0.57, "RPBE": 0.63, "BEEF-vdW": 0.65, "r²SCAN+rVV10": 0.66}, {"member": "Co(0001)", "note": "The top before the deep state isn't on PET-MAD's lowest route, which gave none in DFT, so it may be too high. The search hadn't ended after 32 DFT calculations.", "rev-vdW-DF2": 1.14, "RPBE": 1.06, "BEEF-vdW": 1.12, "r²SCAN+rVV10": 1.32}, {"member": "CoAl(110)", "note": "The deep state has a whole plane of the film shifted sideways by 0.3 Å, so its energy may depend on the slab's size.", "rev-vdW-DF2": 1.24, "RPBE": 1.32, "BEEF-vdW": 1.29, "r²SCAN+rVV10": 1.48}, {"member": "CoSi₂(110)", "note": "The deep state isn't the lowest that was found. A structure with one of the film's atoms moved by over 1.5 Å lies 0.05 eV lower, in rev-vdW-DF2 on the structures' mesh, and such structures weren't sought for themselves. The top before the shallow state may be too high, as another route couldn't be settled in DFT. Its proposed saddle didn't converge. The top before the deep state may be too high, as another route couldn't be settled in DFT. Its proposed saddle didn't converge. The top before the deep state has a minimum on its inner side that lies 0.18 eV under that side's state, so the barrier from there is that much higher.", "rev-vdW-DF2": 0.7, "RPBE": 0.81, "BEEF-vdW": 0.77, "r²SCAN+rVV10": 0.93}, {"member": "CoSi₂(111)", "note": "The deep state has a whole plane of the film shifted sideways by 0.3 Å, so its energy may depend on the slab's size. The deep state isn't the lowest that was found. A structure with one of the film's atoms moved by over 1.5 Å lies 0.09 eV lower, in rev-vdW-DF2 on the structures' mesh, and such structures weren't sought for themselves.", "rev-vdW-DF2": 0.04, "RPBE": 0.06, "BEEF-vdW": 0.08, "r²SCAN+rVV10": 0.02}, {"member": "CsCl-type RuSi(110)", "rev-vdW-DF2": 1.03, "RPBE": 1.12, "BEEF-vdW": 1.12, "r²SCAN+rVV10": 1.3}, {"member": "Ir(100)", "rev-vdW-DF2": 2.63, "RPBE": 2.56, "BEEF-vdW": 2.46, "r²SCAN+rVV10": 2.79}, {"member": "Ir(111)", "rev-vdW-DF2": 1.77, "RPBE": 1.73, "BEEF-vdW": 1.66, "r²SCAN+rVV10": 1.85}, {"member": "Ir(211)", "rev-vdW-DF2": 1.23, "RPBE": 1.19, "BEEF-vdW": 1.12, "r²SCAN+rVV10": 1.29}, {"member": "IrSi(011)", "note": "The shallow state has a whole plane of the film shifted sideways by 0.3 Å, so its energy may depend on the slab's size. The deep state has a whole plane of the film shifted sideways by 0.4 Å, so its energy may depend on the slab's size. The top before the deep state has a whole plane of the film shifted sideways by 0.4 Å, so its energy may depend on the slab's size.", "rev-vdW-DF2": 1.4, "RPBE": 1.54, "BEEF-vdW": 1.59, "r²SCAN+rVV10": 1.68}, {"member": "MnP-type RhSi(011)", "note": "The deep state has a whole plane of the film shifted sideways by 0.4 Å, so its energy may depend on the slab's size. The top before the shallow state isn't on PET-MAD's lowest route, which gave none in DFT, so it may be too high. The search hadn't ended after 124 DFT calculations.", "rev-vdW-DF2": 1.53, "RPBE": 1.65, "BEEF-vdW": 1.53, "r²SCAN+rVV10": 1.82}, {"member": "Mo(100)", "rev-vdW-DF2": 3.82, "RPBE": 3.88, "BEEF-vdW": 3.87, "r²SCAN+rVV10": 4.11}, {"member": "Mo(110)", "rev-vdW-DF2": 1.63, "RPBE": 1.67, "BEEF-vdW": 1.68, "r²SCAN+rVV10": 1.8}, {"member": "Mo(111)", "rev-vdW-DF2": 2.29, "RPBE": 2.35, "BEEF-vdW": 2.36, "r²SCAN+rVV10": 2.49}, {"member": "Mo(321)", "rev-vdW-DF2": 1.78, "RPBE": 1.74, "BEEF-vdW": 1.77, "r²SCAN+rVV10": 1.89}, {"member": "Mo₃Si(110)", "rev-vdW-DF2": 0.64, "RPBE": 0.7, "BEEF-vdW": 0.66, "r²SCAN+rVV10": 0.78}, {"member": "Nb(110)", "rev-vdW-DF2": 1.1, "RPBE": 1.14, "BEEF-vdW": 1.12, "r²SCAN+rVV10": 1.13}, {"member": "NbSi₂(10-12)", "note": "The shallow state has one of the film's atoms 1.2 Å off its site, so its energy includes that rearrangement.", "rev-vdW-DF2": 1.21, "RPBE": 1.13, "BEEF-vdW": 1.18, "r²SCAN+rVV10": 1.28}, {"member": "Ni(111)", "rev-vdW-DF2": 0.73, "RPBE": 0.67, "BEEF-vdW": 0.71, "r²SCAN+rVV10": 0.88}, {"member": "NiAl(100)", "note": "The clean slab may be a magnet, as its test with spin gave no usable energy. The shallow state has one of the film's atoms 1.4 Å off its site, so its energy includes that rearrangement. The shallow state isn't the lowest that was found. A structure with one of the film's atoms moved by over 1.5 Å lies 0.27 eV lower, in rev-vdW-DF2 on the structures' mesh, and such structures weren't sought for themselves. The top before the shallow state has a minimum on its inner side that lies 0.27 eV under that side's state, so the barrier from there is that much higher.", "rev-vdW-DF2": 2.04, "RPBE": 2.14, "BEEF-vdW": 2.18, "r²SCAN+rVV10": 2.49}, {"member": "NiAl(110)", "note": "The deep state has a whole plane of the film shifted sideways by 0.3 Å, so its energy may depend on the slab's size. The top before the deep state has a whole plane of the film shifted sideways by 0.3 Å, so its energy may depend on the slab's size.", "rev-vdW-DF2": 0.91, "RPBE": 0.97, "BEEF-vdW": 0.95, "r²SCAN+rVV10": 1.07}, {"member": "NiSi(010)", "note": "The shallow state has one of the film's atoms 1.5 Å off its site, so its energy includes that rearrangement. The deep state isn't the lowest that was found. A structure with one of the film's atoms moved by over 1.5 Å lies 0.03 eV lower, in rev-vdW-DF2 on the structures' mesh, and such structures weren't sought for themselves.", "rev-vdW-DF2": 1.33, "RPBE": 1.38, "BEEF-vdW": 1.38, "r²SCAN+rVV10": 1.47}, {"member": "NiSi(111)", "note": "The shallow state has one of the film's atoms 1.5 Å off its site, so its energy includes that rearrangement.", "rev-vdW-DF2": 1.63, "RPBE": 1.74, "BEEF-vdW": 1.77, "r²SCAN+rVV10": 1.77}, {"member": "NiSi₂(111)", "note": "The deep state has a whole plane of the film shifted sideways by 0.4 Å, so its energy may depend on the slab's size.", "rev-vdW-DF2": 0.77, "RPBE": 0.83, "BEEF-vdW": 0.86, "r²SCAN+rVV10": 1.0}, {"member": "Pd(100)", "rev-vdW-DF2": 1.39, "RPBE": 1.3, "BEEF-vdW": 1.17, "r²SCAN+rVV10": 1.43}, {"member": "Pd(111)", "rev-vdW-DF2": 0.28, "RPBE": 0.19, "BEEF-vdW": 0.19, "r²SCAN+rVV10": 0.27}, {"member": "PtSi(011)", "note": "The shallow state has one of the film's atoms 1.4 Å off its site, so its energy includes that rearrangement.", "rev-vdW-DF2": 1.28, "RPBE": 1.29, "BEEF-vdW": 1.31, "r²SCAN+rVV10": 1.44}, {"member": "Rh(100)", "rev-vdW-DF2": 1.91, "RPBE": 1.82, "BEEF-vdW": 1.7, "r²SCAN+rVV10": 1.98}, {"member": "Rh(110)", "rev-vdW-DF2": 0.89, "RPBE": 0.8, "BEEF-vdW": 0.78, "r²SCAN+rVV10": 0.9}, {"member": "Rh(111)", "rev-vdW-DF2": 1.11, "RPBE": 0.99, "BEEF-vdW": 0.96, "r²SCAN+rVV10": 1.13}, {"member": "Rh(211)", "rev-vdW-DF2": 1.54, "RPBE": 1.41, "BEEF-vdW": 1.38, "r²SCAN+rVV10": 1.55}, {"member": "RhAl(110)", "note": "The top before the shallow state may be too high, as another route couldn't be settled in DFT. Its proposed saddle didn't converge.", "rev-vdW-DF2": 1.0, "RPBE": 1.16, "BEEF-vdW": 1.07, "r²SCAN+rVV10": 1.28}, {"member": "Ru(0001)", "rev-vdW-DF2": 1.62, "RPBE": 1.55, "BEEF-vdW": 1.53, "r²SCAN+rVV10": 1.69}, {"member": "Ru(10-10)", "note": "The top before the shallow state may be too high, as another route couldn't be settled in DFT. Its proposed saddle didn't converge.", "rev-vdW-DF2": 0.95, "RPBE": 0.88, "BEEF-vdW": 0.84, "r²SCAN+rVV10": 0.97}, {"member": "Ru(10-11)", "rev-vdW-DF2": 1.69, "RPBE": 1.63, "BEEF-vdW": 1.58, "r²SCAN+rVV10": 1.76}, {"member": "Ru(10-15)", "note": "The top before the shallow state may be too high, as another route couldn't be settled in DFT. The search hadn't ended after 73 DFT calculations.", "rev-vdW-DF2": 0.94, "RPBE": 0.86, "BEEF-vdW": 0.82, "r²SCAN+rVV10": 0.96}, {"member": "RuAl(100)", "rev-vdW-DF2": 1.55, "RPBE": 1.56, "BEEF-vdW": 1.62, "r²SCAN+rVV10": 1.81}, {"member": "RuAl(110)", "rev-vdW-DF2": 1.15, "RPBE": 1.35, "BEEF-vdW": 1.28, "r²SCAN+rVV10": 1.37}, {"member": "ScSi(010)", "note": "The shallow state has one of the film's atoms 1.5 Å off its site, so its energy includes that rearrangement. The deep state may be a magnet, as its test with spin gave no usable energy. The top before the shallow state may be a magnet, as its test with spin gave no usable energy.", "rev-vdW-DF2": 0.75, "RPBE": 0.77, "BEEF-vdW": 0.74, "r²SCAN+rVV10": 0.79}, {"member": "Ta(110)", "rev-vdW-DF2": 1.31, "RPBE": 1.35, "BEEF-vdW": 1.35, "r²SCAN+rVV10": 1.38}, {"member": "TaSi₂(10-12)", "rev-vdW-DF2": 1.03, "RPBE": 1.0, "BEEF-vdW": 1.0, "r²SCAN+rVV10": 1.05}, {"member": "Ti(0001)", "note": "The clean slab is 0.02 eV lower with spin in rev-vdW-DF2, with a moment of 5.1 μB. Every method's energy includes that gain, and the structure wasn't relaxed with it. The top before the deep state has a whole plane of the film shifted sideways by 0.3 Å, so its energy may depend on the slab's size.", "rev-vdW-DF2": 0.14, "RPBE": 0.21, "BEEF-vdW": 0.18, "r²SCAN+rVV10": 0.18}, {"member": "TiN(100)", "note": "The state on the face may be a magnet, as its test with spin gave no usable energy. The shallow state has one of the film's atoms 1.5 Å off its site, so its energy includes that rearrangement. The deep state has one of the film's atoms 1.4 Å off its site, so its energy includes that rearrangement.", "rev-vdW-DF2": 0.34, "RPBE": 0.03, "BEEF-vdW": 0.08, "r²SCAN+rVV10": 0.57}, {"member": "TiSi(210)", "note": "The shallow state has one of the film's atoms 1.2 Å off its site, so its energy includes that rearrangement.", "rev-vdW-DF2": 0.6, "RPBE": 0.54, "BEEF-vdW": 0.58, "r²SCAN+rVV10": 0.56}, {"member": "W(100)", "rev-vdW-DF2": 2.68, "RPBE": 2.7, "BEEF-vdW": 2.69, "r²SCAN+rVV10": 2.78}, {"member": "W(110)", "rev-vdW-DF2": 2.21, "RPBE": 2.27, "BEEF-vdW": 2.32, "r²SCAN+rVV10": 2.48}, {"member": "ZrSi₂(021)", "note": "The shallow state has one of the film's atoms 1.5 Å off its site, so its energy includes that rearrangement.", "rev-vdW-DF2": 1.68, "RPBE": 1.65, "BEEF-vdW": 1.68, "r²SCAN+rVV10": 1.89}, {"member": "tetragonal WSi₂(112)", "note": "The deep state has one of the film's atoms 1.3 Å off its site, so its energy includes that rearrangement. The top before the shallow state may be too high, as another route couldn't be settled in DFT. Its proposed saddle didn't converge.", "rev-vdW-DF2": 1.13, "RPBE": 1.27, "BEEF-vdW": 1.25, "r²SCAN+rVV10": 1.32}, {"member": "γ-TiAl(110)", "note": "The top before the deep state has a whole plane of the film shifted sideways by 0.4 Å, so its energy may depend on the slab's size.", "rev-vdW-DF2": 1.26, "RPBE": 1.4, "BEEF-vdW": 1.4, "r²SCAN+rVV10": 1.49}, {"member": "ε-TaN(10-11)", "note": "The shallow state has one of the film's atoms 1.5 Å off its site, so its energy includes that rearrangement. The shallow state isn't the lowest that was found. A structure with one of the film's atoms moved by over 1.5 Å lies 0.90 eV lower, in rev-vdW-DF2 on the structures' mesh, and such structures weren't sought for themselves. The deep state isn't the lowest that was found. A structure with one of the film's atoms moved by over 1.5 Å lies 0.29 eV lower, in rev-vdW-DF2 on the structures' mesh, and such structures weren't sought for themselves. The top before the shallow state is mainly a motion of other atoms than the one that goes in, so its prefactors are rough. The top before the deep state is mainly a motion of other atoms than the one that goes in, so its prefactors are rough.", "rev-vdW-DF2": 1.81, "RPBE": 1.65, "BEEF-vdW": 1.75, "r²SCAN+rVV10": 2.02}], "agreement": {"margin": 0.05, "all methods": {"on_each_member's_sign": {"agree": 53, "disagree": 0, "too_close_to_tell": 2}, "on_each_pair's_order": {"agree": 1298, "disagree": 51, "too_close_to_tell": 136}}, "RPBE against rev-vdW-DF2": {"on_each_member's_sign": {"agree": 53, "disagree": 0, "too_close_to_tell": 2}, "on_each_pair's_order": {"agree": 1345, "disagree": 21, "too_close_to_tell": 119}, "mean_difference": 0.0113, "mean_absolute_difference_as_percent_of_the_mean_size": 6.2, "mean_absolute_difference_in_changes_between_members_as_percent_of_their_mean_size": 14.9}, "BEEF-vdW against rev-vdW-DF2": {"on_each_member's_sign": {"agree": 54, "disagree": 0, "too_close_to_tell": 1}, "on_each_pair's_order": {"agree": 1333, "disagree": 29, "too_close_to_tell": 123}, "mean_difference": 0.00364, "mean_absolute_difference_as_percent_of_the_mean_size": 6.6, "mean_absolute_difference_in_changes_between_members_as_percent_of_their_mean_size": 16.3}, "r²SCAN+rVV10 against rev-vdW-DF2": {"on_each_member's_sign": {"agree": 54, "disagree": 0, "too_close_to_tell": 1}, "on_each_pair's_order": {"agree": 1351, "disagree": 15, "too_close_to_tell": 119}, "mean_difference": 0.142, "mean_absolute_difference_as_percent_of_the_mean_size": 11.3, "mean_absolute_difference_in_changes_between_members_as_percent_of_their_mean_size": 16.2}}}, {"quantity": "the barrier from the shallow state to the deep state, in eV", "methods_and_checks": ["Plane-wave PAW DFT in VASP 6.6.1, with its usual datasets at 450 eV. rev-vdW-DF2 made the structures, from the proposals of the learned potential PET-MAD. RPBE, BEEF-vdW and r²SCAN+rVV10 are single points on those, with all lengths scaled to each one's own lattice. The face is an ideal one, in a small cell with no other defect, and energies are electronic unless they say otherwise. The shallow zone is the first 2 to 3 Å under the face, and the deep one the next as many. The values are for one atom going under, while any others stay on the face. Our check against measurements, mostly quoted ones, had only lone atoms in pure metals, with no halogen and only two on a lattice site. It added the interstitials' zero-point energies. For the deepest H's energy against the enthalpy of solution in the bulk, in 14 cases (H), rev-vdW-DF2 was off by a mean 0.11 eV (24% of their mean size), and by 21% in the changes between them, which met our mark. The first figure is 42% in RPBE, 52% in BEEF-vdW and 23% in r²SCAN+rVV10. For the face's state against the deepest, beside the enthalpy of segregation, in 15 cases (C, S, Si and H), rev-vdW-DF2 was off by a mean 0.29 eV (23% of their mean size), and by 56% in the changes between them, which missed our mark. The first figure is 25% in RPBE, 25% in BEEF-vdW and 30% in r²SCAN+rVV10. Those on a lattice site were off by 0.70 eV (50%) and 0.75 eV (79%), against measurements that we had marked beforehand as weak. For the barriers against measured ones, most of which are of diffusion in the bulk and were set beside the inner hop's, in 15 cases (C, H, N and O), rev-vdW-DF2 was off by a mean 0.24 eV (18% of their mean size), and by 34% in the changes between them, which missed our mark. The first figure is 17% in RPBE, 19% in BEEF-vdW and 19% in r²SCAN+rVV10."], "members": [{"member": "Al₃Sc(111)", "note": "The deep state may be a magnet, as its test with spin gave no usable energy.", "rev-vdW-DF2": 1.98, "RPBE": 1.91, "BEEF-vdW": 1.98, "r²SCAN+rVV10": 2.17}, {"member": "Al₃Ta(110)", "note": "The top before the deep state has a whole plane of the film shifted sideways by 0.3 Å, so its energy may depend on the slab's size. The top before the deep state may be too high, as another route couldn't be settled in DFT. Its proposed saddle didn't converge.", "rev-vdW-DF2": 2.49, "RPBE": 2.49, "BEEF-vdW": 2.48, "r²SCAN+rVV10": 2.67}, {"member": "Al₃Ti(110)", "note": "The top before the deep state has a whole plane of the film shifted sideways by 0.3 Å, so its energy may depend on the slab's size.", "rev-vdW-DF2": 2.1, "RPBE": 2.07, "BEEF-vdW": 2.1, "r²SCAN+rVV10": 2.27}, {"member": "C54-TiSi₂(111)", "note": "The state on the face has one of the film's atoms 1.2 Å off its site, so its energy includes that rearrangement. The shallow state has one of the film's atoms 1.3 Å off its site, so its energy includes that rearrangement. ", "rev-vdW-DF2": 0.99, "RPBE": 1.02, "BEEF-vdW": 1.06, "r²SCAN+rVV10": 1.04}, {"member": "C54-TiSi₂(131)", "note": "The shallow state has one of the film's atoms 1.4 Å off its site, so its energy includes that rearrangement. The top before the shallow state has a minimum on its inner side that lies 0.14 eV under that side's state, so the barrier from there is that much higher. The top before the shallow state is mainly a motion of other atoms than the one that goes in, so its prefactors are rough.", "rev-vdW-DF2": 1.49, "RPBE": 1.37, "BEEF-vdW": 1.42, "r²SCAN+rVV10": 1.45}, {"member": "Co(0001)", "note": "The top before the deep state isn't on PET-MAD's lowest route, which gave none in DFT, so it may be too high. The search hadn't ended after 32 DFT calculations.", "rev-vdW-DF2": 1.81, "RPBE": 1.7, "BEEF-vdW": 1.74, "r²SCAN+rVV10": 1.91}, {"member": "CoAl(110)", "note": "The deep state has a whole plane of the film shifted sideways by 0.3 Å, so its energy may depend on the slab's size.", "rev-vdW-DF2": 2.34, "RPBE": 2.16, "BEEF-vdW": 2.21, "r²SCAN+rVV10": 2.62}, {"member": "CoSi₂(110)", "note": "The deep state isn't the lowest that was found. A structure with one of the film's atoms moved by over 1.5 Å lies 0.05 eV lower, in rev-vdW-DF2 on the structures' mesh, and such structures weren't sought for themselves. The top before the shallow state may be too high, as another route couldn't be settled in DFT. Its proposed saddle didn't converge. The top before the deep state may be too high, as another route couldn't be settled in DFT. Its proposed saddle didn't converge. The top before the deep state has a minimum on its inner side that lies 0.18 eV under that side's state, so the barrier from there is that much higher.", "rev-vdW-DF2": 1.44, "RPBE": 1.45, "BEEF-vdW": 1.4, "r²SCAN+rVV10": 1.59}, {"member": "CoSi₂(111)", "note": "The deep state has a whole plane of the film shifted sideways by 0.3 Å, so its energy may depend on the slab's size. The deep state isn't the lowest that was found. A structure with one of the film's atoms moved by over 1.5 Å lies 0.09 eV lower, in rev-vdW-DF2 on the structures' mesh, and such structures weren't sought for themselves.", "rev-vdW-DF2": 1.51, "RPBE": 1.5, "BEEF-vdW": 1.48, "r²SCAN+rVV10": 1.75}, {"member": "Ir(100)", "rev-vdW-DF2": 1.78, "RPBE": 1.73, "BEEF-vdW": 1.74, "r²SCAN+rVV10": 1.9}, {"member": "Ir(111)", "rev-vdW-DF2": 2.98, "RPBE": 2.83, "BEEF-vdW": 2.82, "r²SCAN+rVV10": 3.08}, {"member": "Ir(211)", "rev-vdW-DF2": 2.57, "RPBE": 2.53, "BEEF-vdW": 2.51, "r²SCAN+rVV10": 2.74}, {"member": "IrSi(011)", "note": "The shallow state has a whole plane of the film shifted sideways by 0.3 Å, so its energy may depend on the slab's size. The deep state has a whole plane of the film shifted sideways by 0.4 Å, so its energy may depend on the slab's size. The top before the deep state has a whole plane of the film shifted sideways by 0.4 Å, so its energy may depend on the slab's size.", "rev-vdW-DF2": 1.47, "RPBE": 1.41, "BEEF-vdW": 1.4, "r²SCAN+rVV10": 1.6}, {"member": "MnP-type RhSi(011)", "note": "The deep state has a whole plane of the film shifted sideways by 0.4 Å, so its energy may depend on the slab's size. The top before the shallow state isn't on PET-MAD's lowest route, which gave none in DFT, so it may be too high. The search hadn't ended after 124 DFT calculations.", "rev-vdW-DF2": 1.18, "RPBE": 1.2, "BEEF-vdW": 1.25, "r²SCAN+rVV10": 1.31}, {"member": "Mo(100)", "rev-vdW-DF2": 2.09, "RPBE": 1.98, "BEEF-vdW": 1.98, "r²SCAN+rVV10": 2.09}, {"member": "Mo(110)", "rev-vdW-DF2": 2.09, "RPBE": 2.04, "BEEF-vdW": 2.04, "r²SCAN+rVV10": 2.26}, {"member": "Mo(111)", "rev-vdW-DF2": 1.75, "RPBE": 1.66, "BEEF-vdW": 1.62, "r²SCAN+rVV10": 1.77}, {"member": "Mo(321)", "rev-vdW-DF2": 1.99, "RPBE": 1.9, "BEEF-vdW": 1.91, "r²SCAN+rVV10": 2.07}, {"member": "Mo₃Si(110)", "rev-vdW-DF2": 1.67, "RPBE": 1.65, "BEEF-vdW": 1.66, "r²SCAN+rVV10": 1.75}, {"member": "Nb(110)", "rev-vdW-DF2": 1.72, "RPBE": 1.68, "BEEF-vdW": 1.67, "r²SCAN+rVV10": 1.76}, {"member": "Ni(111)", "rev-vdW-DF2": 2.25, "RPBE": 2.08, "BEEF-vdW": 2.1, "r²SCAN+rVV10": 2.26}, {"member": "NiAl(110)", "note": "The deep state has a whole plane of the film shifted sideways by 0.3 Å, so its energy may depend on the slab's size. The top before the deep state has a whole plane of the film shifted sideways by 0.3 Å, so its energy may depend on the slab's size.", "rev-vdW-DF2": 0.92, "RPBE": 0.88, "BEEF-vdW": 0.89, "r²SCAN+rVV10": 1.05}, {"member": "NiSi(010)", "note": "The shallow state has one of the film's atoms 1.5 Å off its site, so its energy includes that rearrangement. The deep state isn't the lowest that was found. A structure with one of the film's atoms moved by over 1.5 Å lies 0.03 eV lower, in rev-vdW-DF2 on the structures' mesh, and such structures weren't sought for themselves.", "rev-vdW-DF2": 1.64, "RPBE": 1.59, "BEEF-vdW": 1.61, "r²SCAN+rVV10": 1.81}, {"member": "NiSi₂(111)", "note": "The deep state has a whole plane of the film shifted sideways by 0.4 Å, so its energy may depend on the slab's size.", "rev-vdW-DF2": 0.93, "RPBE": 0.91, "BEEF-vdW": 0.94, "r²SCAN+rVV10": 1.13}, {"member": "Pd(100)", "rev-vdW-DF2": 1.29, "RPBE": 1.2, "BEEF-vdW": 1.18, "r²SCAN+rVV10": 1.32}, {"member": "Pd(111)", "rev-vdW-DF2": 1.76, "RPBE": 1.55, "BEEF-vdW": 1.5, "r²SCAN+rVV10": 1.79}, {"member": "PtSi(011)", "note": "The shallow state has one of the film's atoms 1.4 Å off its site, so its energy includes that rearrangement.", "rev-vdW-DF2": 0.93, "RPBE": 0.89, "BEEF-vdW": 0.81, "r²SCAN+rVV10": 0.99}, {"member": "Rh(100)", "rev-vdW-DF2": 1.75, "RPBE": 1.63, "BEEF-vdW": 1.63, "r²SCAN+rVV10": 1.78}, {"member": "Rh(110)", "rev-vdW-DF2": 1.98, "RPBE": 1.86, "BEEF-vdW": 1.86, "r²SCAN+rVV10": 2.0}, {"member": "Rh(111)", "rev-vdW-DF2": 2.6, "RPBE": 2.38, "BEEF-vdW": 2.35, "r²SCAN+rVV10": 2.67}, {"member": "Rh(211)", "rev-vdW-DF2": 2.06, "RPBE": 1.88, "BEEF-vdW": 1.85, "r²SCAN+rVV10": 2.09}, {"member": "Ru(0001)", "rev-vdW-DF2": 2.5, "RPBE": 2.37, "BEEF-vdW": 2.34, "r²SCAN+rVV10": 2.57}, {"member": "Ru(10-10)", "note": "The top before the shallow state may be too high, as another route couldn't be settled in DFT. Its proposed saddle didn't converge.", "rev-vdW-DF2": 2.14, "RPBE": 2.01, "BEEF-vdW": 2.04, "r²SCAN+rVV10": 2.21}, {"member": "RuAl(100)", "rev-vdW-DF2": 1.46, "RPBE": 1.34, "BEEF-vdW": 1.37, "r²SCAN+rVV10": 1.51}, {"member": "RuAl(110)", "rev-vdW-DF2": 1.68, "RPBE": 1.54, "BEEF-vdW": 1.51, "r²SCAN+rVV10": 1.66}, {"member": "ScSi(010)", "note": "The shallow state has one of the film's atoms 1.5 Å off its site, so its energy includes that rearrangement. The deep state may be a magnet, as its test with spin gave no usable energy. The top before the shallow state may be a magnet, as its test with spin gave no usable energy.", "rev-vdW-DF2": 1.65, "RPBE": 1.51, "BEEF-vdW": 1.6, "r²SCAN+rVV10": 1.65}, {"member": "Ta(110)", "rev-vdW-DF2": 1.87, "RPBE": 1.86, "BEEF-vdW": 1.87, "r²SCAN+rVV10": 1.99}, {"member": "Ti(0001)", "note": "The clean slab is 0.02 eV lower with spin in rev-vdW-DF2, with a moment of 5.1 μB. Every method's energy includes that gain, and the structure wasn't relaxed with it. The top before the deep state has a whole plane of the film shifted sideways by 0.3 Å, so its energy may depend on the slab's size.", "rev-vdW-DF2": 1.2, "RPBE": 1.43, "BEEF-vdW": 1.31, "r²SCAN+rVV10": 1.45}, {"member": "TiSi(210)", "note": "The shallow state has one of the film's atoms 1.2 Å off its site, so its energy includes that rearrangement.", "rev-vdW-DF2": 1.89, "RPBE": 1.69, "BEEF-vdW": 1.82, "r²SCAN+rVV10": 1.86}, {"member": "Ti₅Si₃(0001)", "rev-vdW-DF2": 3.6, "RPBE": 3.46, "BEEF-vdW": 3.58, "r²SCAN+rVV10": 3.82}, {"member": "W(110)", "rev-vdW-DF2": 2.51, "RPBE": 2.46, "BEEF-vdW": 2.49, "r²SCAN+rVV10": 2.7}, {"member": "ZrSi₂(021)", "note": "The shallow state has one of the film's atoms 1.5 Å off its site, so its energy includes that rearrangement.", "rev-vdW-DF2": 2.23, "RPBE": 2.22, "BEEF-vdW": 2.3, "r²SCAN+rVV10": 2.33}, {"member": "tetragonal WSi₂(112)", "note": "The deep state has one of the film's atoms 1.3 Å off its site, so its energy includes that rearrangement. The top before the shallow state may be too high, as another route couldn't be settled in DFT. Its proposed saddle didn't converge.", "rev-vdW-DF2": 1.62, "RPBE": 1.64, "BEEF-vdW": 1.66, "r²SCAN+rVV10": 1.69}, {"member": "γ-TiAl(110)", "note": "The top before the deep state has a whole plane of the film shifted sideways by 0.4 Å, so its energy may depend on the slab's size.", "rev-vdW-DF2": 2.49, "RPBE": 2.47, "BEEF-vdW": 2.48, "r²SCAN+rVV10": 2.69}, {"member": "δ-Ni₂Si(100)", "note": "The clean slab may be a magnet, as its test with spin gave no usable energy. The top before the shallow state has a minimum on its inner side that lies 0.14 eV under that side's state, so the barrier from there is that much higher. ", "rev-vdW-DF2": 1.58, "RPBE": 1.31, "BEEF-vdW": 1.4, "r²SCAN+rVV10": 1.7}, {"member": "θ-CuAl₂(001)", "note": "The top before the shallow state has a minimum on its inner side that lies 0.15 eV under that side's state, so the barrier from there is that much higher. ", "rev-vdW-DF2": 0.48, "RPBE": 0.45, "BEEF-vdW": 0.45, "r²SCAN+rVV10": 0.55}], "agreement": {"margin": 0.05, "all methods": {"on_each_member's_sign": {"agree": 46, "disagree": 0}, "on_each_pair's_order": {"agree": 895, "disagree": 26, "too_close_to_tell": 114}}, "RPBE against rev-vdW-DF2": {"on_each_member's_sign": {"agree": 46, "disagree": 0}, "on_each_pair's_order": {"agree": 925, "disagree": 15, "too_close_to_tell": 95}, "mean_difference": -0.0774, "mean_absolute_difference_as_percent_of_the_mean_size": 4.9, "mean_absolute_difference_in_changes_between_members_as_percent_of_their_mean_size": 14.3}, "BEEF-vdW against rev-vdW-DF2": {"on_each_member's_sign": {"agree": 46, "disagree": 0}, "on_each_pair's_order": {"agree": 934, "disagree": 14, "too_close_to_tell": 87}, "mean_difference": -0.0661, "mean_absolute_difference_as_percent_of_the_mean_size": 4.5, "mean_absolute_difference_in_changes_between_members_as_percent_of_their_mean_size": 14.2}, "r²SCAN+rVV10 against rev-vdW-DF2": {"on_each_member's_sign": {"agree": 46, "disagree": 0}, "on_each_pair's_order": {"agree": 931, "disagree": 7, "too_close_to_tell": 97}, "mean_difference": 0.1, "mean_absolute_difference_as_percent_of_the_mean_size": 5.7, "mean_absolute_difference_in_changes_between_members_as_percent_of_their_mean_size": 14.1}}}]}